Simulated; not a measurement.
{"formula": "RbKGa3", "space_group": "I4/mmm", "property": "Bader charges", "method": {"name": "r²SCAN, with Bader's analysis of the density", "program": "our DFT code", "known_error": "In our tests on over 100 crystals, our DFT code's and VASP's mean charges of an element differed by 0.01 e in the median, and by about 0.3 e at most, in perchlorates, where our DFT code's match a calculation with all the electrons."}, "notes": ["Sites are numbered by element in the order of the structure's list, and are given only where an element's atoms differ by 0.05 e or more.", "A Bader charge is not an oxidation state: in a salt it's usually smaller, and in an alloy it also counts how the atoms share the space.", "Our own script averages the atoms' charges, and gives any maximum of the density on a bond between two like atoms of a non-metal or metalloid to those atoms."], "caution": "The crystal's structure or ground state is in some doubt; see the notes after the results.", "values": {"mean_charges_e": {"Rb": 0.7, "K": 0.73, "Ga": -0.48}, "charges_of_unlike_sites_e": {"Ga1": -0.69, "Ga2": -0.37}, "mean_basin_volumes_Å3": {"Rb": 28.8, "K": 24.1, "Ga": 29.8}}, "structure": {"cell": {"a": 6.127, "c": 15.174}, "sites": [["Rb", "4e", 0, 0, 0.3884], ["K", "4d", 0, 0.5, 0.25], ["Ga", "4e", 0, 0, 0.1345], ["Ga", "8i", 0.2933, 0, 0]], "relaxed_in": "r²SCAN", "starting_structure": "a calculated one from the Open Quantum Materials Database"}, "ground_state": {"method": "r²SCAN", "program": "our DFT code", "energy_above_hull_meV_per_atom": 2, "magnetic_order": "none"}, "notes_on_the_results": {"notes": ["The remaining notes are on the crystal's structure and ground state.", "In r²SCAN, a gap as narrow as this crystal's is often half the real one, or less."]}, "run_times": {"this_property": ["Our DFT code, r²SCAN single point with Bader charges (10 atoms, 147 k-points): 26 s on 4 vCPUs (Intel Xeon)."]}}